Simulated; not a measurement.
{"formula": "LaMgCuSi2", "space_group": "I-4m2", "property": "relaxed structure and formation energy", "method": {"name": "r²SCAN", "program": "dft", "known_error": "On alloys and other crystals with few anions or none in our tests, it missed measured formation enthalpies by 0.05 eV per atom and volumes by 1.5% on average. Its competing phases and elements may have used any of our builds. Put on one zero, their energies agreed within 0.13 meV per atom in nine of ten, but about one magnetic run in fifty ended in another state."}, "notes": ["A learned potential took the relaxation's first steps, and DFT finished it. No distortion of lower symmetry was looked for, except any that an order of spins or orbitals brings, so the crystal may be unstable against one.", "The hull is built from a list of measured and predicted phases of these elements, in the same method. Most of those were relaxed by a learned potential and then loosely by DFT, which in a few left the potential's cell as it was.", "In our tests the cohesive energies of 22 transition metals missed by 0.4 eV per atom on average, and a compound carries its elements' errors in proportion.", "The states at the Fermi level are averaged over about 0.1 eV.", "The formation energy is relative to double hcp La, hcp Mg, fcc Cu and diamond Si.", "Our list of phases has no other structure of this formula, so none was compared."], "structure": {"cell": {"a": 4.249, "c": 10.572}, "sites": [["La", "2a", 0, 0, 0], ["Mg", "2c", 0, 0.5, 0.25], ["Cu", "2d", 0, 0.5, 0.75], ["Si", "4e", 0, 0, 0.3872]], "relaxed_in": "r²SCAN", "before_relaxation": {"source": "a calculated one from the Open Quantum Materials Database", "space_group": "I-4m2", "cell": {"a": 4.229, "c": 10.617}, "sites": [["La", "2a", 0, 0, 0], ["Mg", "2c", 0, 0.5, 0.25], ["Cu", "2d", 0, 0.5, 0.75], ["Si", "4e", 0, 0, 0.388]]}}, "values": {"formation_energy_eV_per_atom": -0.511, "energy_above_hull_meV_per_atom": 65, "cohesive_energy_eV_per_atom": 4.28, "band_gap_eV": 0.0, "states_at_fermi_level_per_eV_per_atom": 0.28, "unenhanced_sommerfeld_coefficient_mJ_per_K2_per_mol_of_atoms": 0.67, "density_g_per_cm3": 4.92, "volume_Å3_per_atom": 19.09, "magnetic_order": "none", "dimensions_of_bonding": 3, "is_polar": false, "nearest_neighbours_Å": {"Si–Si": 2.39, "Cu–Si": 2.57, "Mg–Si": 2.57, "La–Si": 3.23}, "neighbours": {"La": "8 Si at 3.23 Å, 4 Mg at 3.39 Å and 4 Cu at 3.39 Å", "Mg": "4 Si at 2.57 Å, 4 Cu at 3.00 Å and 4 La at 3.39 Å", "Cu": "4 Si at 2.57 Å, 4 Mg at 3.00 Å and 4 La at 3.39 Å", "Si": "1 Si at 2.39 Å, 2 Mg at 2.57 Å, 2 Cu at 2.57 Å and 4 La at 3.23 Å"}, "lowest_mixture_of_other_formulas": [{"formula": "La2CuSi3", "space_group": "Fmmm", "share_of_atoms": 0.6, "formation_energy_eV_per_atom": -0.811, "structure_is_from": "Alexandria"}, {"formula": "Mg2Si", "space_group": "Fm-3m", "share_of_atoms": 0.2, "formation_energy_eV_per_atom": -0.204, "structure_is_from": "the Materials Project"}, {"formula": "Mg2Cu3Si", "space_group": "P6_3/mmc", "share_of_atoms": 0.2, "formation_energy_eV_per_atom": -0.241, "structure_is_from": "the Materials Project"}], "energy_above_that_mixture_meV_per_atom": 65}, "notes_on_the_results": {"notes": ["No lower state came from starting with parallel or opposed spins.", "Its electrons could fill whole bands, but these overlap the next by at least 1.06 eV."]}, "run_times": {"relaxation_and_ground_state": ["The learned potential PET-MAD, first guess at the structure, which DFT may not use (5 atoms): 13 s on 4 vCPUs (AMD EPYC).", "r²SCAN single point, 10 runs: from 6 s (5 atoms, 576 k-points, light settings) to 21 s (10 atoms, 200 k-points, spin-polarised, light settings) on 4 vCPUs (AMD EPYC), summing to 1.8 min.", "r²SCAN single point (10 atoms, 288 k-points, spin-polarised, light settings): 18 s on 16 vCPUs (AMD EPYC).", "r²SCAN relaxation (5 atoms, 400 k-points, 5 steps): 12 s on 4 vCPUs (AMD EPYC).", "r²SCAN single point with band energies (5 atoms, 512 k-points, bands at 187 k-points): 28 s on 4 vCPUs (AMD EPYC).", "Together these used 16 vCPU-minutes."]}}